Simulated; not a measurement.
{"material": "Cu(001) on TaN-ended TaN(10−11) (tungsten carbide structure)", "family": "metal films on conducting carbides and nitrides", "design": {"metal": "Cu(001)", "substrate": "theta-TaN(10-11):TaN"}, "interface": "Cu(001) on TaN-ended TaN(10−11) (tungsten carbide structure)", "metal_structure": "fcc", "model": "A clean film on a clean face, at 0 K. It is strained to a common cell with at least six of its atoms to a layer, and never to a smaller one or a multiple of that, even where the two lattices match, so it usually meets the face at many different sites. The work of adhesion is the work to part them, or twice the metal's surface energy if that is less. The contact angle follows from it by the Young–Dupré equation.", "method": "r²SCAN+rVV10 with PAW at 450 eV, in the DFT code. The learned potential PET-MAD searched for the face's reconstruction and the film's placing, and DFT relaxed the lowest that it found, with the ceramic's lower half held and the film's outer layers rigid. There is no dipole correction. Each material's crystal and surface energy, and an insulator's band edges, were calculated once beforehand, and aren't among this design's timed runs.", "check_against_measurements": {"summary": "The work of adhesion was compared with published wetting, mostly read at second hand (Samsonov 1980, Xiao 1996, Nicholas 1998, Frage 2002, and others). Nearly all is of liquid drops, whose works were divided by 0.78, the median ratio of the liquids' measured tensions to the calculated surface energies. Only six pairs on these crystals were scored, too few for a verdict. Changes between Ag, Cu, Co and Ni on TiN were 0.89 J/m² off, against 1.68 for predicting none. The one change of substrate was 2.7 J/m² off, against a single doubtful angle for Co on ZrN, so the least change is supported only for a change of metal. On TiN and TiC, Ag, Cu, Co and Sn came out 0.5 to 1.2 J/m² too high. Pairs that reacted in the laboratory or were disputed were left out, though some are allowed here, such as Co on TiC. The angle was not scored, and the height is unchecked. Those six are all on the rock salt structure. Two that were found later, Cu on Mo₂C and Ag on Ti₂SnC, were missed by 0.1 and 0.2 J/m². The second was calculated to wet fully, so its value is just twice silver's surface energy. The other structures are unchecked, as are films of Sb, Bi and compounds.", "properties": {"work of adhesion": {"bar": "missed, with an error in a change of 1.30 J/m² where at most 0.45 was allowed, on 4 independent changes where 8 were needed", "least_change_taken_as_resolved": "1.5 J/m²"}}}, "warnings": ["This face's ending names its highest atoms, or an ionic crystal's highest cation, which needn't make up its whole outer plane."], "work_of_adhesion_J_per_m2": 2.79, "work_to_part_J_per_m2": 2.79, "work_to_part_before_sides_relax_J_per_m2": 3.14, "work_to_part_by_PET_MAD_J_per_m2": 2.33, "given_back_as_sides_relax_J_per_m2": {"film": 0.25, "ceramic": 0.1}, "contact_angle_degrees": 68, "metal_surface_energy_J_per_m2": 2.02, "ceramic_surface_energy_mean_of_both_faces_J_per_m2": 3.71, "first_layer_above_highest_ceramic_atom_angstrom": 2.0, "first_layer_to_nearest_ceramic_atom": {"Cu–N": {"least_angstrom": 1.98, "mean_angstrom": 2.42, "film_atoms": 14, "film_atoms_near_the_least": 8, "near_means_within_angstrom": 0.35}, "Cu–Ta": {"least_angstrom": 2.54, "mean_angstrom": 2.67, "film_atoms": 14, "film_atoms_near_the_least": 13, "near_means_within_angstrom": 0.35}}, "in_the_top_angstrom_of_a_cell_of_the_bare_face": "1 N and 1 Ta", "area_angstrom2": 90.0, "film_principal_strains": [0.0457, -0.0307], "angle_as_laid_between_film_shortest_in_plane_bond_and_face_shortest_repeat_degrees": 25.5, "k_mesh": [5, 2, 1], "crystals": ["TaN is indexed in P-6m2, with a = 2.930 Å, c = 2.880 Å, as DFT relaxed it. It started from the Crystallography Open Database's entry 1538016, which PET-MAD relaxed first."], "structure_relaxed_by_PET_MAD": {"cell_angstrom": [[-2.089, 5.474, 0.0], [-13.299, -8.212, 0.0], [0.0, 0.0, 26.28]], "elements": ["N", "N", "N", "N", "N", "N", "N", "N", "Ta", "Ta", "Ta", "Ta", "Ta", "Ta", "Ta", "Ta", "N", "N", "N", "N", "N", "N", "N", "N", "Ta", "Ta", "Ta", "Ta", "Ta", "Ta", "Ta", "Ta", "N", "N", "N", "N", "N", "N", "N", "N", "Ta", "Ta", "Ta", "Ta", "Ta", "Ta", "Ta", "Ta", "N", "N", "N", "N", "N", "N", "N", "N", "Ta", "Ta", "Ta", "Ta", "Ta", "Ta", "Ta", "Ta", "N", "N", "N", "N", "N", "N", "N", "N", "Ta", "Ta", "Ta", "Ta", "Ta", "Ta", "Ta", "Ta", "Cu", "Cu", "Cu", "Cu", "Cu", "Cu", "Cu", "Cu", "Cu", "Cu", "Cu", "Cu", "Cu", "Cu", "Cu", "Cu", "Cu", "Cu", "Cu", "Cu", "Cu", "Cu", "Cu", "Cu", "Cu", "Cu", "Cu", "Cu", "Cu", "Cu", "Cu", "Cu", "Cu", "Cu", "Cu", "Cu", "Cu", "Cu", "Cu", "Cu", "Cu", "Cu", "Cu", "Cu", "Cu", "Cu", "Cu", "Cu", "Cu", "Cu", "Cu", "Cu", "Cu", "Cu", "Cu", "Cu"], "positions_angstrom": [[-7.178, 0.376, 13.282], [-3.098, 0.37, 13.269], [-10.3, -2.363, 13.338], [-6.158, -2.389, 13.293], [-4.165, 3.102, 13.327], [-13.366, -5.054, 13.312], [-9.24, -5.062, 13.291], [-14.412, -2.33, 13.288], [-5.051, 1.172, 13.105], [-0.992, 1.2, 13.138], [-8.113, -1.529, 13.161], [-3.996, -1.556, 13.127], [-1.996, 3.953, 13.137], [-11.218, -4.258, 13.131], [-7.076, -4.276, 13.102], [-12.291, -1.519, 13.143], [-6.09, 2.356, 11.509], [-1.996, 2.38, 11.524], [-9.166, -0.365, 11.526], [-5.049, -0.384, 11.503], [-0.958, -0.367, 11.515], [-12.249, -3.086, 11.521], [-8.129, -3.096, 11.519], [-11.2, -5.817, 11.526], [-7.095, 0.41, 11.182], [-2.995, 0.42, 11.178], [-10.18, -2.304, 11.212], [-6.057, -2.327, 11.19], [-4.043, 3.154, 11.194], [-13.25, -5.038, 11.195], [-9.134, -5.042, 11.196], [-14.295, -2.299, 11.189], [-8.118, 1.601, 9.59], [-4.008, 1.605, 9.589], [-11.185, -1.131, 9.596], [-7.073, -1.139, 9.59], [-2.963, -1.137, 9.589], [-14.25, -3.865, 9.592], [-10.142, -3.863, 9.597], [-13.205, -6.602, 9.592], [-6.057, 2.392, 9.279], [-1.948, 2.392, 9.279], [-9.12, -0.345, 9.279], [-5.012, -0.345, 9.279], [-0.904, -0.345, 9.279], [-12.184, -3.082, 9.279], [-8.076, -3.082, 9.279], [-11.139, -5.819, 9.279], [-6.006, 0.843, 7.664], [-1.898, 0.843, 7.664], [-9.07, -1.894, 7.664], [-4.961, -1.894, 7.664], [-2.942, 3.58, 7.664], [-12.133, -4.631, 7.664], [-8.025, -4.631, 7.664], [-13.178, -1.894, 7.664], [-8.071, 1.623, 7.373], [-3.962, 1.623, 7.373], [-11.134, -1.114, 7.373], [-7.026, -1.114, 7.373], [-2.918, -1.114, 7.373], [-14.198, -3.852, 7.373], [-10.09, -3.852, 7.373], [-13.153, -6.589, 7.373], [-7.985, 0.087, 5.837], [-3.877, 0.087, 5.837], [-11.049, -2.65, 5.837], [-6.94, -2.65, 5.837], [-4.921, 2.825, 5.837], [-14.112, -5.387, 5.837], [-10.004, -5.387, 5.837], [-15.157, -2.65, 5.837], [-5.986, 0.85, 5.5], [-1.878, 0.85, 5.5], [-9.05, -1.887, 5.5], [-4.941, -1.887, 5.5], [-2.922, 3.588, 5.5], [-12.113, -4.624, 5.5], [-8.005, -4.624, 5.5], [-13.158, -1.887, 5.5], [-9.718, 0.141, 15.433], [-8.023, -1.509, 15.712], [-8.273, 2.426, 15.325], [-11.214, -1.946, 15.46], [-11.314, 1.94, 14.93], [-12.872, -3.844, 15.222], [-13.091, -0.1, 15.451], [-16.452, -3.815, 15.439], [-14.621, -5.652, 15.463], [-14.711, -2.023, 15.296], [-18.188, -5.643, 15.371], [-18.348, -2.066, 15.241], [-19.847, -7.706, 15.248], [-20.014, -3.878, 15.562], [-9.954, 2.039, 17.169], [-8.065, 0.414, 17.227], [-6.245, -1.371, 17.295], [-11.47, 0.091, 17.199], [-9.711, -1.654, 17.318], [-13.05, -1.908, 17.158], [-11.21, -3.69, 17.152], [-16.563, -2.002, 17.144], [-14.669, -3.79, 17.167], [-12.829, -5.595, 17.164], [-18.193, -3.896, 17.213], [-16.365, -5.705, 17.164], [-19.826, -5.864, 17.158], [-17.993, -7.549, 17.145], [-9.798, 0.24, 19.0], [-7.953, -1.52, 19.0], [-8.197, 2.195, 19.0], [-11.4, -1.715, 19.0], [-11.644, 2.0, 19.0], [-13.001, -3.67, 19.0], [-13.245, 0.045, 19.0], [-16.448, -3.866, 19.0], [-14.602, -5.625, 19.0], [-14.846, -1.91, 19.0], [-18.049, -5.821, 19.0], [-18.293, -2.106, 19.0], [-19.651, -7.776, 19.0], [-19.895, -4.061, 19.0], [-9.92, 2.098, 20.78], [-8.075, 0.338, 20.78], [-6.229, -1.422, 20.78], [-11.522, 0.142, 20.78], [-9.676, -1.617, 20.78], [-13.123, -1.813, 20.78], [-11.278, -3.572, 20.78], [-16.57, -2.008, 20.78], [-14.724, -3.768, 20.78], [-12.879, -5.528, 20.78], [-18.171, -3.963, 20.78], [-16.326, -5.723, 20.78], [-19.773, -5.918, 20.78], [-17.927, -7.678, 20.78]]}, "structure_relaxed_by_DFT": {"cell_angstrom": [[-2.089, 5.474, 0.0], [-13.299, -8.212, 0.0], [0.0, 0.0, 26.28]], "elements": ["N", "N", "N", "N", "N", "N", "N", "N", "Ta", "Ta", "Ta", "Ta", "Ta", "Ta", "Ta", "Ta", "N", "N", "N", "N", "N", "N", "N", "N", "Ta", "Ta", "Ta", "Ta", "Ta", "Ta", "Ta", "Ta", "N", "N", "N", "N", "N", "N", "N", "N", "Ta", "Ta", "Ta", "Ta", "Ta", "Ta", "Ta", "Ta", "N", "N", "N", "N", "N", "N", "N", "N", "Ta", "Ta", "Ta", "Ta", "Ta", "Ta", "Ta", "Ta", "N", "N", "N", "N", "N", "N", "N", "N", "Ta", "Ta", "Ta", "Ta", "Ta", "Ta", "Ta", "Ta", "Cu", "Cu", "Cu", "Cu", "Cu", "Cu", "Cu", "Cu", "Cu", "Cu", "Cu", "Cu", "Cu", "Cu", "Cu", "Cu", "Cu", "Cu", "Cu", "Cu", "Cu", "Cu", "Cu", "Cu", "Cu", "Cu", "Cu", "Cu", "Cu", "Cu", "Cu", "Cu", "Cu", "Cu", "Cu", "Cu", "Cu", "Cu", "Cu", "Cu", "Cu", "Cu", "Cu", "Cu", "Cu", "Cu", "Cu", "Cu", "Cu", "Cu", "Cu", "Cu", "Cu", "Cu", "Cu", "Cu"], "positions_angstrom": [[-7.198, 0.355, 13.257], [-3.118, 0.354, 13.251], [-10.328, -2.362, 13.332], [-6.186, -2.406, 13.285], [-4.201, 3.08, 13.319], [-13.39, -5.046, 13.31], [-9.268, -5.052, 13.287], [-14.426, -2.337, 13.271], [-5.035, 1.162, 13.088], [-0.967, 1.21, 13.118], [-8.101, -1.529, 13.135], [-3.996, -1.541, 13.104], [-1.994, 3.965, 13.122], [-11.215, -4.251, 13.112], [-7.069, -4.294, 13.089], [-12.269, -1.501, 13.116], [-6.094, 2.354, 11.509], [-1.998, 2.377, 11.522], [-9.165, -0.366, 11.517], [-5.052, -0.385, 11.499], [-0.957, -0.363, 11.513], [-12.247, -3.08, 11.511], [-8.128, -3.098, 11.515], [-11.2, -5.815, 11.512], [-7.099, 0.409, 11.174], [-2.994, 0.42, 11.168], [-10.183, -2.305, 11.204], [-6.064, -2.332, 11.188], [-4.049, 3.152, 11.194], [-13.252, -5.038, 11.192], [-9.136, -5.041, 11.188], [-14.295, -2.297, 11.182], [-8.115, 1.604, 9.588], [-4.005, 1.609, 9.589], [-11.179, -1.13, 9.592], [-7.068, -1.138, 9.588], [-2.958, -1.135, 9.589], [-14.244, -3.863, 9.591], [-10.137, -3.862, 9.594], [-13.201, -6.6, 9.59], [-6.057, 2.392, 9.279], [-1.948, 2.392, 9.279], [-9.12, -0.345, 9.279], [-5.012, -0.345, 9.279], [-0.904, -0.345, 9.279], [-12.184, -3.082, 9.279], [-8.076, -3.082, 9.279], [-11.139, -5.819, 9.279], [-6.006, 0.843, 7.664], [-1.898, 0.843, 7.664], [-9.07, -1.894, 7.664], [-4.961, -1.894, 7.664], [-2.942, 3.58, 7.664], [-12.133, -4.631, 7.664], [-8.025, -4.631, 7.664], [-13.178, -1.894, 7.664], [-8.071, 1.623, 7.373], [-3.962, 1.623, 7.373], [-11.134, -1.114, 7.373], [-7.026, -1.114, 7.373], [-2.918, -1.114, 7.373], [-14.198, -3.852, 7.373], [-10.09, -3.852, 7.373], [-13.153, -6.589, 7.373], [-7.985, 0.087, 5.837], [-3.877, 0.087, 5.837], [-11.049, -2.65, 5.837], [-6.94, -2.65, 5.837], [-4.921, 2.825, 5.837], [-14.112, -5.387, 5.837], [-10.004, -5.387, 5.837], [-15.157, -2.65, 5.837], [-5.986, 0.85, 5.5], [-1.878, 0.85, 5.5], [-9.05, -1.887, 5.5], [-4.941, -1.887, 5.5], [-2.922, 3.588, 5.5], [-12.113, -4.624, 5.5], [-8.005, -4.624, 5.5], [-13.158, -1.887, 5.5], [-9.682, 0.118, 15.419], [-8.0, -1.529, 15.674], [-8.227, 2.444, 15.279], [-11.17, -1.988, 15.388], [-11.276, 1.895, 14.93], [-12.869, -3.868, 15.187], [-13.062, -0.11, 15.406], [-16.423, -3.787, 15.422], [-14.63, -5.636, 15.412], [-14.646, -2.024, 15.246], [-18.173, -5.618, 15.31], [-18.288, -2.071, 15.197], [-19.832, -7.724, 15.185], [-19.992, -3.858, 15.532], [-9.916, 2.038, 17.117], [-8.036, 0.411, 17.164], [-6.228, -1.364, 17.236], [-11.45, 0.086, 17.141], [-9.698, -1.668, 17.254], [-13.012, -1.915, 17.09], [-11.187, -3.704, 17.083], [-16.534, -1.988, 17.084], [-14.643, -3.791, 17.112], [-12.812, -5.607, 17.104], [-18.174, -3.888, 17.154], [-16.345, -5.707, 17.112], [-19.8, -5.863, 17.095], [-17.974, -7.534, 17.071], [-9.777, 0.238, 18.921], [-7.932, -1.521, 18.921], [-8.176, 2.193, 18.921], [-11.379, -1.717, 18.921], [-11.623, 1.998, 18.921], [-12.98, -3.672, 18.921], [-13.224, 0.043, 18.921], [-16.427, -3.868, 18.921], [-14.581, -5.627, 18.921], [-14.825, -1.912, 18.921], [-18.028, -5.823, 18.921], [-18.272, -2.108, 18.921], [-19.63, -7.778, 18.921], [-19.874, -4.063, 18.921], [-9.899, 2.096, 20.701], [-8.054, 0.336, 20.701], [-6.208, -1.424, 20.701], [-11.501, 0.141, 20.701], [-9.655, -1.619, 20.701], [-13.102, -1.815, 20.701], [-11.257, -3.574, 20.701], [-16.549, -2.01, 20.701], [-14.703, -3.77, 20.701], [-12.858, -5.529, 20.701], [-18.15, -3.965, 20.701], [-16.305, -5.725, 20.701], [-19.752, -5.92, 20.701], [-17.906, -7.68, 20.701]]}, "run_times": ["search of a film's placings with PET-MAD (136 atoms): 76 s on 16 vCPUs (Intel Xeon).", "r²SCAN+rVV10 relaxation of a slab, 5 runs (56 to 136 atoms): 29 to 1,452 s each on 16 vCPUs (AMD EPYC, Intel Xeon)."]}